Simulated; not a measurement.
{"fragment": "SiI2N(CH3)2", "formula": "SiC2H6NI2", "face": "Mo₃Si(110)", "about": "Part of a network of reactions for the thermal atomic layer deposition of Mo3Si on itself. The slab was cut from the crystal at rev-vdW-DF2's lattice (a = 4.891 Å), and is 6.7 Å thick, with its lowest 44% of atoms held and Si outermost. In rev-vdW-DF2 it had the lowest surface energy of 15 endings of 5 low-index faces that aren't polar, each in its smallest cell, at chemical potentials midway between those of the film's equilibria with its two neighbouring solids. In rev-vdW-DF2's tests of this slab with Cl, CO and an adatom, a finer k-mesh than the energies' moved an energy of adsorption by up to 0.008 eV (0.5%), a wider cell (where the site was the same) by 0.005 eV (0.3%), and more held layers by 0.05 eV (3.1%), where the percentages are of those energies' mean size.", "method": "Plane-wave PAW DFT. rev-vdW-DF2 made the structures and vibrations, from starts that learned potentials proposed, and r²SCAN+rVV10, optB88-vdW and RPBE are single points on those structures. optB88-vdW is close kin to rev-vdW-DF2, so their agreement shows little, and RPBE has no dispersion, so it binds large fragments too weakly. A star marks what is adsorbed. Each fragment is alone in its cell on a clean face, where a film that grows is crowded and rough. Energies are electronic, with no zero-point energy unless they say so. The slab is Mo48Si24, with its lowest 32 atoms held, in a cell of 1.35 nm² by 25 Å, with a dipole correction. Its k-mesh is 2×2 shifted for structures and 3×3 shifted for energies, which are extrapolated from a Gaussian smearing of 0.2 eV. Each energy had a search for lower electronic states. rev-vdW-DF2's also tested for a magnet, and the other methods have spin only where it found one. Free molecules and solids were relaxed in rev-vdW-DF2 too, in cells and meshes of their own, and each method has one cutoff for them and the slab. Atoms count as bonded within 1.22 times the sum of their covalent radii plus 0.1 Å, and hollows of different stacking aren't told apart. Wavenumbers are with the slab held still, so by the reduced mass the stretch of a bond to one of its atoms is too low, by up to about half where that atom is much the lighter.", "search": "The learned potential PET-MAD relaxed 112 starts, which were made by docking it at random sites. It then tried 96 changes to the lowest. Another learned potential relaxed 144 more starts. DFT relaxed 6 of the proposed structures.", "known_errors": ["Against 9 binding energies of H, O and small molecules on Ru, Rh and Ir, derived from measurements, the mean absolute error was 0.33 eV (29% of the mean size) in rev-vdW-DF2, 0.49 (43%) in r²SCAN+rVV10, 0.33 (29%) in optB88-vdW and 0.29 (25%) in RPBE. In rev-vdW-DF2, all of them were too strong. RPBE's error is mostly that of NH₃ and two alkanes, which it binds too weakly or not at all. In rev-vdW-DF2, 7 differences between them of over 0.2 eV (0.61 on average) were 25% off, and 100% had the right sign. So rev-vdW-DF2 missed our pass mark (0.2 eV and 25%, with differences under 50% off and 85% right in sign). Trends between faces are barely tested. No measured case had a halogen, a precursor or a large ligand, or was on Mo or a compound.", "A random 75 early fragments were searched again, about three times as hard and from another seed. In rev-vdW-DF2 that found a state over 0.1 eV lower (3% of a mean formation energy) in 6 of them, by at most 0.8 eV. The larger ones among them had had about 50 to 65 starts on PET-MAD, where later ones have 112."], "first_starts_that_became_something_else_on_PET-MAD": {"SiIN(CH3)2* + I*": 39, "SiN(CH3)2* + 2 I*": 6}, "formation_energy_eV": {"reaction": "2 CH4(g) + NH3(g) + SiH4(g) + 2 HI(g) → SiI2N(CH3)2* + 5.5 H2(g)", "rev-vdW-DF2": -2.26, "r²SCAN+rVV10": -2.02, "optB88-vdW": -2.33, "RPBE": -0.18, "range": "2.15 eV, 127% of their mean size (0.31 eV without RPBE)", "signs": "agree"}, "in_rev-vdW-DF2": {"bonded": "Si to 1 Mo; I to 1 Mo (×2)", "bonds_to_the_slab_Å": {"Si10–Mo(s)": [2.46], "I11–Mo(s)": [2.95], "I12–Mo(s)": [2.96]}, "own_bonds_Å": {"C1–N5": 1.46, "N5–C6": 1.45, "N5–Si10": 1.71, "Si10–I11": 2.75, "Si10–I12": 2.75}, "bader_charge_e": -0.28, "bader_charges_e": {"C1": 0.34, "N5": -1.47, "C6": 0.35, "Si10": 1.21, "I11": -0.39, "I12": -0.39}, "work_function_eV": {"clean": 4.7, "with_it": 4.31}, "d_band_centre_of_the_bonded_atoms_when_clean_eV": -0.28, "largest_move_of_a_slab_atom_Å": 0.13, "wavenumbers_cm-1": "33 39 44 45 65 75 86 90 95 126 147 183 204 206 275 337 378 671 972 1053 1072 1120 1160 1274 1393 1416 1418 1430 1443 1465 2887 2897 2934 2943 2989 3014", "poses_and_their_eV_above_it_on_the_structures_mesh": [["Si to 1 Mo; I to 1 Mo (×2)", 0.0], ["N to 1 Si; Si to 1 Mo and 1 Si; I to 1 Mo", 0.17], ["N to 1 Si; Si to 1 Mo and 1 Si", 0.31], ["Si to 1 Mo; I to 1 Mo", 0.44]], "structure_Å": "C1 0.00 0.00 3.15; H2 0.99 -0.15 3.61; H3 -0.48 0.88 3.62; H4 0.15 0.22 2.08; N5 -0.83 -1.19 3.30; C6 -1.09 -1.56 4.68; H7 -1.72 -2.46 4.73; H8 -0.15 -1.78 5.21; H9 -1.61 -0.75 5.22; Si10 -1.42 -2.02 1.93; I11 -0.71 -4.62 2.45; I12 -4.12 -2.21 2.46; Mo(s) -1.16 -1.64 -0.49; Mo(s) -0.34 -4.69 -0.47; Mo(s) -4.31 -1.88 -0.47"}, "doubts": ["Some of these results are doubtful; see the notes after them."], "notes_on_the_results": {"doubts": ["In DFT 1 of its 6 starts didn't stay whole, and the lowest of those became SiIN(CH3)2* + I*, so this minimum may be a high and short-lived one, whose energy is no guide to how strongly the face binds it."]}, "run_times": ["a search for a fragment's poses with the learned potential PET-MAD (84 atoms): 661 s on 16 vCPUs (AMD EPYC).", "relaxations with a learned potential, and not DFT (84 atoms): 18 s on one shared H100.", "rev-vdW-DF2 relaxation of a slab, 7 runs (72 to 84 atoms): 31 to 1,170 s each on 16 vCPUs (AMD EPYC, Intel Xeon).", "rev-vdW-DF2 single point on a slab, with a search for lower electronic states, 3 runs (72 to 84 atoms): 15 to 449 s each on 16 vCPUs (AMD EPYC, Intel Xeon).", "r²SCAN+rVV10 single point on a slab, with a search for lower electronic states, 2 runs (72 to 84 atoms): 108 to 153 s each on 16 vCPUs (AMD EPYC).", "optB88-vdW single point on a slab, with a search for lower electronic states, 2 runs (72 to 84 atoms): 43 to 54 s each on 16 vCPUs (AMD EPYC).", "RPBE single point on a slab, with a search for lower electronic states, 2 runs (72 to 84 atoms): 35 to 110 s each on 16 vCPUs (AMD EPYC, Intel Xeon).", "rev-vdW-DF2 force constants of an adsorbate by finite differences in the DFT code, 2 runs (84 atoms): 551 to 1,053 s each on 16 vCPUs (AMD EPYC, Intel Xeon)."]}